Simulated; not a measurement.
{"formula": "La2CuIn", "space_group": "P4/mmm", "property": "electric field gradients and quadrupole couplings", "method": {"name": "r²SCAN", "program": "dft", "known_error": "In our tests on 74 crystals, none a known magnet or with a U, 83 quadrupole couplings lay typically 10% from the measured ones, but small ones can be far off, and in four salts with nearly degenerate d orbitals Fe's Mössbauer splittings were mostly 1.6 to 3 times too large."}, "notes": ["The gradients are for atoms at rest. Vzz is the tensor's principal value of largest size. A coupling is the size of eQVzz/h, for the isotope's tabulated quadrupole moment Q (Stone, IAEA, INDC(NDS)-0833, 2021).", "Spin–orbit coupling is left out, which can move the gradients at and beside In. In our tests it moved some heavy elements' by next to nothing, and Bi's in Bi₂Se₃ by over half.", "The gradients are those of the magnetic state, whose order, uneven filling of the orbitals or slight distortion can give a site a gradient or an asymmetry that the structure's symmetry forbids. Where it makes a site's atoms differ, the largest is given. An NQR line leaves out the hyperfine field of that order, which would split it."], "caution": "Some of these results are doubtful; see the notes after them.", "structure": {"cell": {"a": 3.719, "c": 7.953}, "sites": [["La", "2g", 0, 0, 0.2225], ["Cu", "1c", 0.5, 0.5, 0], ["In", "1d", 0.5, 0.5, 0.5]], "relaxed_in": "r²SCAN", "starting_structure": "a guess, made by putting other elements into a structure that a learned potential had relaxed, and scaling its cell"}, "values": {"sites": {"La": {"Vzz_1e21_V_per_m2": -0.64, "asymmetry": 0.0, "isotope": "139La", "quadrupole_coupling_size_MHz": 3.18, "highest_NQR_line_MHz": 0.681}, "Cu": {"Vzz_1e21_V_per_m2": 0.73, "asymmetry": 0.0, "Vzz_axis": "along c", "isotope": "63Cu", "quadrupole_coupling_size_MHz": 3.86, "highest_NQR_line_MHz": 1.93}, "In": {"Vzz_1e21_V_per_m2": -9.86, "asymmetry": 0.0, "isotope": "115In", "quadrupole_coupling_size_MHz": 184, "highest_NQR_line_MHz": 30.7}}}, "ground_state": {"method": "r²SCAN", "program": "dft", "energy_above_hull_meV_per_atom": 65, "magnetic_order": "ferromagnetic", "kind_of_order_is_decided_in_this_method": false}, "notes_on_the_results": {"notes": ["By Löwdin's projections, Cu's d orbitals hold 9.71 electrons, and dxy + dx²−y² − (dxz + dyz)/2 − dz² is −0.02, with z along the axis of Vzz. These counts move charge from anions to cations, so they compare only between sites with like neighbours, and to about 0.03 electron. A positive imbalance makes Vzz more positive, but uneven p orbitals, which aren't counted, often outweigh it.", "At La and In, a coarser mesh of k-points may change the gradient by up to a quarter, or by 0.04 × 10²¹ V/m² where it is small.", "The remaining notes are on the crystal's structure and ground state.", "The magnetic order is undecided, since a rougher run with opposed spins, which are slight within the atomic spheres, ended near or below parallel spins and wasn't followed up. DFT often gives a metal weak moments that the real one lacks, so this one's may not be real."]}, "run_times": {"this_property": ["r²SCAN single point with electric field gradients, 2 runs (4 atoms, spin-polarised): 50 s (3,388 k-points) and 91 s (8,820 k-points) on 16 vCPUs (AMD EPYC).", "r²SCAN single point (4 atoms, 1,960 k-points, spin-polarised): 97 s on 4 vCPUs (AMD EPYC).", "Together these used 44 vCPU-minutes."]}}